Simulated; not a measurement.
{"series": "Scattering at CoSi2(110), with about 8 annealed adsorbed atoms on each nm²", "what_changes": "the element", "about": "These values are gathered from the members' own records, and the series may have further members that aren't given here. A pair of members is compared in the methods that have both. The methods disagree on it if two put it in opposite orders, each by more than any stated margin, and it's otherwise too close to tell if one is within that margin. Signs are counted likewise. A percentage is null where the mean size is within the margin. Agreement between methods doesn't show that they're right.", "quantities": [{"quantity": "drift_lost", "methods_and_checks": ["Plane-wave PAW DFT in the DFT code gave the probabilities with which the face reflects each Bloch state at the Fermi level of a half-infinite crystal into each other one. Boltzmann's equation then gave what that costs a current along the face, with the crystal's own band velocities and one mean free path for all states. Nothing is fitted. Structures were relaxed in r²SCAN (with rVV10 under a sheet), in cells about 1 nm wide, but for steps and ordered layers. A learned potential first relaxed any defects and roughness, and annealed or melted any cover that was laid at random, which may have ordered. All methods share those structures. Faces and their endings were chosen by their geometry, and not by their energies. drift_lost is 0 for a face that keeps every electron's velocity along it, and 1 for a diffuse one, and it passes 1 where electrons are turned back. One minus it is the specularity that gives a thick film the same resistivity under Fuchs' boundary condition on this crystal's own Fermi surface. That isn't the one that the free-electron formula would fit, nor the share that keeps its wavevector. The added resistivity times the thickness is for one such face on a film that is much thicker than the mean free path, and doesn't depend on that path. Both are means over the current's directions in the face, unless one is named. A point defect's cross-section is the rise in drift_lost over the flat bare face's, times the area for each defect. The atoms are frozen. Left out are roughness on scales beyond the cell, any conduction by surface states or by a covering layer itself, collisions while an electron lingers at the face, and a thin film's own quantised bands. This method missed its lab check. The main method differed from 14 measured rises in resistivity of thin single-crystal films, of 6 elemental metals, by a factor of 1.8 on average (all too low), with a guessed roughness or cover and the other face diffuse. In the one magnet it was over fourfold too low. It differed from 12 measured effects of covering or roughening a face by a factor of 2.0 on average, and on differences between one metal's covers did hardly better than predicting none. Nearly all of those measurements are from one laboratory. No compound has a firm check. Earlier calculations of scattering at faces missed too. For adsorbates in eight small cells, a cutoff of 570 eV, a thicker slab and a denser self-consistent mesh each moved drift_lost by at most 1.5%, four times the summed k-points by at most 3% (but one bare face's by 7%), and a deeper and finer relaxation by at most 6%. Cells 1.5 times as wide moved it by at most 3% for four rough faces and by +13% for an oxidised one, and raised four lone adsorbates' cross-sections by 0 to 23%. A smearing of 0.2 eV can itself change a face's reflections. Quantum wave packets, in tight-binding models fitted to DFT, were run on wide unrelaxed films 4 to 10 nm thick, with a lifetime of 15 fs. Their rise over the bulk's resistivity was the following multiple of this model's for the same finite film: 1.07 to 1.4 for rough Cu(111) and Cu(100), 1.4 to 1.6 for rough Rh(111), 1.6 to 2.4 for rough Mo(100), 0.8 to 0.9 for flat Cu(111), 1.2 to 1.3 for flat Rh(111), and 1.6 to 1.9 for flat Mo(100). On flat Cu(100) they gave a rise of 2 to 4%, where this model gives under 0.5%."], "members": [{"member": "flat and bare", "note": "In this cell the flat bare face is reconstructed, with its outermost atoms 0.06 Å rms off the crystal's period. It may differ in another cell or when warm.", "r²SCAN": 0.299, "PBEsol": 0.303, "LAK": 0.296}, {"member": "about 8 O atoms on each nm², laid at random and annealed", "note": "In this cell the flat bare face is reconstructed, with its outermost atoms 0.06 Å rms off the crystal's period. It may differ in another cell or when warm. Its two samples' drift_lost differs by 0.16.", "r²SCAN": 0.818, "PBEsol": 0.829, "LAK": 0.826}], "agreement": {"margin": 0.02, "all methods": {"on_each_member's_sign": {"agree": 2, "disagree": 0}, "on_each_pair's_order": {"agree": 1, "disagree": 0}}, "PBEsol against r²SCAN": {"on_each_member's_sign": {"agree": 2, "disagree": 0}, "on_each_pair's_order": {"agree": 1, "disagree": 0}, "mean_difference": 0.0075, "mean_absolute_difference_as_percent_of_the_mean_size": 1.3, "mean_absolute_difference_in_changes_between_members_as_percent_of_their_mean_size": 1.3}, "LAK against r²SCAN": {"on_each_member's_sign": {"agree": 2, "disagree": 0}, "on_each_pair's_order": {"agree": 1, "disagree": 0}, "mean_difference": 0.0025, "mean_absolute_difference_as_percent_of_the_mean_size": 1.0, "mean_absolute_difference_in_changes_between_members_as_percent_of_their_mean_size": 2.1}}}]}